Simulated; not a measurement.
{"formula": "Ag2CdGeS4", "space_group": "Pna2_1", "property": "surface energy and band edges", "of": {"face": "(1 1 0)", "termination": "CdGeS2, with AgCdS at 0.18 Å beneath it as cut"}, "method": {"name": "r²SCAN on a slab, with HSE06 for the band edges that are marked so", "program": "dft", "known_error": "In our tests on ten faces, ionisation energies were on average 0.4 eV off in HSE06 and 0.8 in r²SCAN, and up to 1.1 and 1.7 too low (MgO), and seven faces' affinities 0.3 and 0.4 eV off on average, and up to 0.9 and 1.2; the surface energy is untested."}, "notes": ["Those differ slightly, which adds to the error of any difference between the runs, and can by itself fail a check.", "The band edges are the crystal's own, and leave out the face's states in the gap.", "The cut breaks 3.8 Cd–S (2.53 to 2.54 Å), 1.9 Ag–S (2.60 Å) and 1.9 Ge–S (2.23 Å) bonds per nm², for the two new faces together.", "The slab is bare and stoichiometric. A learned potential (PET-OMat) chose its cut and starting positions, from which r²SCAN relaxed it, with its middle held. A reconstruction may have been missed.", "The remaining notes are on the crystal's structure and ground state.", "r²SCAN puts Cu's and Ag's filled d levels too high, so such a compound's gap is typically 0.6 to 1.1 eV too narrow, and can close."], "structure": {"cell": {"a": 13.821, "b": 8.041, "c": 6.639}, "sites": [["Ag", "4a", 0.0758, 0.2413, 0], ["Ag", "4a", 0.1604, 0.9995, 0.482], ["Cd", "4a", 0.1583, 0.4877, 0.4908], ["Ge", "4a", 0.0902, 0.7424, 0.9971], ["S", "4a", 0.0606, 0.2417, 0.615], ["S", "4a", 0.092, 0.7455, 0.6621], ["S", "4a", 0.164, 0.5132, 0.1074], ["S", "4a", 0.1648, 0.973, 0.1041]], "relaxed_in": "r²SCAN", "starting_structure": "a calculated one from the Materials Project", "slab": {"atoms": 96, "thickness_A": 20.9, "surface_cell": {"a": 6.64, "b": 15.99, "gamma": 90.0}}}, "values": {"surface_energy_J_per_m2": 0.46, "ionisation_energy_eV": 6.16, "electron_affinity_eV": 4.84, "ionisation_energy_hse06_eV": 6.64, "electron_affinity_hse06_eV": 4.63, "gap_at_face_eV": 1.01, "filled_surface_states_above_valence_top_eV": 0.31, "tensile_surface_stress_averaged_over_directions_N_per_m": 0.3, "outer_atoms_move_out_from_slab_middle_A": {"S": {"least": 0.11, "greatest": 0.33}, "Ge": -0.74, "Cd": -0.87}}, "ground_state": {"method": "r²SCAN", "program": "dft", "energy_above_hull_meV_per_atom": 0, "magnetic_order": "none"}, "notes_on_the_results": {"notes": ["Another cut of this face gives 0.41 J/m²."]}, "run_times": {"this_property": ["The learned potential PET-OMat, first guess at the structure, which DFT may not use (32 atoms): 8 s on 4 vCPUs (Intel Xeon).", "The learned potential PET-OMat, screening and relaxations of candidate slabs, 3 runs (at most 128 atoms): from 2.0 min (1 face) to 11 min (14 faces) on 16 vCPUs (AMD EPYC), summing to 15 min.", "r²SCAN relaxation in a fixed cell, 8 runs (cell with vacuum): from 32 s (32 atoms, 6 k-points, 6 steps) to 3.5 min (96 atoms, 6 k-points, 6 steps) on 16 vCPUs (AMD EPYC), summing to 14 min.", "r²SCAN single point, 9 runs (cell with vacuum): from 28 s (32 atoms, 12 k-points) to 1.8 min (96 atoms, 8 k-points) on 16 vCPUs (AMD EPYC), summing to 9.0 min.", "r²SCAN single point, 6 runs: from 27 s (32 atoms, 4 k-points, cell with vacuum) to 76 s (32 atoms, 32 k-points) on 4 vCPUs (AMD EPYC), summing to 5.5 min.", "r²SCAN single point with band energies, 4 runs (cell with vacuum): from 2.5 min (64 atoms, 12 k-points, bands at 20 k-points) to 4.1 min (96 atoms, 8 k-points, bands at 14 k-points) on 16 vCPUs (AMD EPYC), summing to 14 min.", "r²SCAN single point with band energies, 2 runs (32 atoms, bands at 1 k-point): 47 s (18 k-points) and 50 s (24 k-points) on 4 vCPUs (AMD EPYC).", "HSE06 single point (32 atoms, 16 k-points): 48 s on 32 vCPUs (AMD EPYC).", "HSE06 single point, 2 runs (cell with vacuum): 9.8 min (32 atoms, 4 k-points) and 24 min (64 atoms, 2 k-points) on 16 vCPUs (AMD EPYC).", "HSE06 single point, 2 runs (64 atoms, 2 k-points, cell with vacuum): 28 to 48 min each on 32 vCPUs (AMD EPYC).", "Together these used 64 vCPU-hours.", "These runs were for 4 cuts of its faces together."]}}